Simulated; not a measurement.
{"formula": "MgIn6Sn", "space_group": "P4/mmm", "property": "Bader charges", "method": {"name": "r²SCAN, with Bader's analysis of the density", "program": "our DFT code", "known_error": "In our tests on over 100 crystals, our DFT code's and VASP's mean charges of an element differed by 0.01 e in the median, and by about 0.3 e at most, in perchlorates, where our DFT code's match a calculation with all the electrons."}, "notes": ["Sites are numbered by element in the order of the structure's list, and are given only where an element's atoms differ by 0.05 e or more.", "A Bader charge is not an oxidation state: in a salt it's usually smaller, and in an alloy it also counts how the atoms share the space.", "Our own script averages the atoms' charges, and gives any maximum of the density on a bond between two like atoms of a non-metal or metalloid to those atoms.", "Electrons between the atoms, as in an electride, count as an atom's unless the density has a maximum there.", "The values leave out spin–orbit coupling.", "The remaining notes are on the crystal's structure and ground state.", "r²SCAN puts grey tin, the reference for Sn, about 0.1 eV per atom too far below white tin, the metal (against the real difference in Mehl et al., arXiv:2010.07168). So a metal's formation energy can be about 0.1 eV too high for each Sn atom, as our fit to measured intermetallics also finds, with a wide scatter. That changes its energy above the hull only where elemental Sn is a competing phase."], "values": {"mean_charges_e": {"Mg": 1.4, "In": -0.21, "Sn": -0.12}, "charges_of_unlike_sites_e": {"In1": -0.52, "In2": 0.06, "In3": -0.21}, "mean_basin_volumes_Å3": {"Mg": 9.0, "In": 27.7, "Sn": 28.2}}, "structure": {"cell": {"a": 4.608, "c": 9.59}, "sites": [["Mg", "1a", 0, 0, 0], ["In", "1c", 0.5, 0.5, 0], ["In", "1d", 0.5, 0.5, 0.5], ["In", "4i", 0, 0.5, 0.2418], ["Sn", "1b", 0, 0, 0.5]], "relaxed_in": "r²SCAN", "starting_structure": "a calculated one from the Alexandria database"}, "ground_state": {"method": "r²SCAN", "program": "our DFT code", "energy_above_hull_meV_per_atom": 63, "magnetic_order": "none"}, "run_times": {"this_property": ["Our DFT code, r²SCAN single point with Bader charges (8 atoms, 432 k-points): 18 s on 4 vCPUs (AMD EPYC)."]}}